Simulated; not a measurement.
{"formula": "K3CrF6", "space_group": "Fm-3m", "property": "electronic permittivity and Born charges", "method": {"name": "HSE06 perturbation theory, with the ions held, on the structure from r²SCAN+U (U = 1 eV on Cr), in its magnetic order", "program": "dft", "known_error": "In our tests of HSE06 on 15 magnetic insulators, beside four in which it gave no value or didn't finish, the electronic permittivity was typically 6% from the measured one, and no crystal's mean error was much over 10%, except in two compounds of Eu, whose values were 20 and 51% too high."}, "notes": ["The indices and the reflectance, at normal incidence, hold well below the gap and above the vibrations, and the polarisability is by Clausius and Mossotti's relation.", "Tensors have x along a and y in the plane of a and b, and a Born tensor is that of the atom at its site's listed position, with a row for each direction of the field. An element's sites are numbered in the structure's order.", "The remaining notes are on the crystal's structure and ground state.", "In our tests on five chlorides and bromides, the gap in r²SCAN with a U was up to 1.5 eV too narrow. We have tested no fluoride, whose gap may be several eV too narrow.", "r²SCAN+U can choose the wrong magnetic order, or give one to a crystal that really has none."], "caution": "Some of these results are doubtful; see the notes after them.", "structure": {"cell": {"a": 8.725}, "sites": [["K", "4a", 0, 0, 0], ["K", "8c", 0.25, 0.25, 0.25], ["Cr", "4b", 0.5, 0.5, 0.5], ["F", "24e", 0.2815, 0, 0]], "relaxed_in": "r²SCAN+U (U = 1 eV on Cr)", "starting_structure": "a calculated one from the Materials Cloud three-dimensional crystals database, as copied in the data set Massive Atomic Diversity"}, "values": {"electronic_permittivity": 1.99, "refractive_index": 1.41, "principal_refractive_indices": [1.411, 1.411, 1.411], "birefringence": 0.0, "reflectance_below_the_gap": 0.029, "electronic_polarisability_Å3_per_formula_unit": 9.84, "electronic_permittivity_tensor": [[1.99, 0, 0], [0, 1.99, 0], [0, 0, 1.99]], "born_charges_e": [{"site": "K1", "mean": 1.24}, {"site": "K2", "mean": 1.18}, {"site": "Cr", "mean": 2.88}, {"site": "F", "mean": -1.08, "tensor": [[-1.71, 0, 0], [0, -0.76, 0], [0, 0, -0.76]]}]}, "ground_state": {"method": "r²SCAN+U", "program": "dft", "energy_above_hull_meV_per_atom": 28, "magnetic_order": "ferromagnetic", "kind_of_order_is_decided_in_this_method": false}, "notes_on_the_results": {"notes": ["The structure's stability wasn't tested in HSE06. In r²SCAN+U a vibration at Γ is imaginary, at 93i cm⁻¹.", "The remaining notes are on the crystal's structure and ground state.", "The crystal lies 28 meV per atom above another structure of this formula, one built by analogy with a form of Na₃CrF₆, in space group P2_1/c.", "The magnetic order is undecided, since the lowest states are too close to rank with confidence."]}, "run_times": {"this_property": ["HSE06 single point (10 atoms, 16 k-points, spin-polarised): 9 s on 16 vCPUs (AMD EPYC).", "HSE06 DFPT permittivity and Born charges with their ground state (10 atoms, 16 k-points, further k-points of its own for the field's response, spin-polarised): 89 s on 16 vCPUs (AMD EPYC).", "Together these used 26 vCPU-minutes."]}}